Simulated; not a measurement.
{"formula": "MnS", "space_group": "F-43m", "property": "the optical frequencies, with the atoms that move in each", "method": {"name": "lattice dynamics at Γ, starting from the crystal as relaxed in BEEF-vdW", "program": "VASP 6.6.1", "run_in": "BEEF-vdW", "as_run": ["VASP calculated the vibrations at Γ from displacements in BEEF-vdW, for the relaxed crystal, in its magnetic order and averaged over that order's domains."], "in_general": "The harmonic frequencies at the zone centre of the primitive cell are calculated in the ground state's own method and magnetic order, for a metal or an insulator. They leave out the longitudinal shift, anharmonicity and the rest of the zone, so they can't show that a crystal is stable. Against 15 or more crystals' measurements, r²SCAN's and HSE06's highest frequency was typically 2 or 3% off, more if soft. Our DFT code gives the force constants, or VASP the forces on displaced atoms, from which our own scripts take them. The scripts impose the crystal's symmetry and the acoustic sum rule, and find the modes."}, "notes": ["VASP calculated the vibrations at Γ from displacements in BEEF-vdW, for the relaxed crystal, in its magnetic order and averaged over that order's domains."], "structure": {"cell": {"a": 5.567}, "sites": [["Mn", "4a", 0, 0, 0], ["S", "4c", 0.25, 0.25, 0.25]], "relaxed_in": "BEEF-vdW", "starting_structure": "a measured one from the Crystallography Open Database"}, "values": {"lowest_optical_vibration_at_Γ_in_cm⁻¹": 266, "highest_vibration_at_Γ_without_the_longitudinal_shift_in_cm⁻¹": 266}, "notes_on_the_results": {"notes": ["Optical vibrations at Γ in cm⁻¹: 266 (×3). Its kinetic energy is 63% S and 37% Mn. In a polar crystal these are the transverse frequencies.", "Each element's frequency in cm⁻¹, if one of its atoms moved in every primitive cell, all in step, with the other atoms held, as a root mean square over sites and directions: Mn 161 and S 211. That leaves out the forces between an atom and its own copies, the nearest 3.9 Å away, so an atom that moved alone could be far faster. The root mean square of all the frequencies at Γ, with the three acoustic ones as zero, is 188 cm⁻¹."]}, "run_times": {"this_calculation": ["VASP, BEEF-vdW forces in one displaced cell for Γ phonons, 4 runs (8 atoms, 5×5×5 k-mesh, spin-polarised): 3.7 to 5.0 min each on 16 vCPUs, summing to 18 min."]}}